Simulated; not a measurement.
{"formula": "Al2O3", "space_group": "Pnnm", "property": "refractive index and optical absorption", "method": {"name": "r²SCAN by independent particles, moved to HSE06's gap, without excitons, local fields, phonons or spin–orbit coupling", "program": "dft", "known_error": "In our tests on 54 crystals with direct gaps over 1.2 eV, it missed the refractive index measured below the gap by 3% on average, while Abbe numbers were about a quarter too high, and absorption near the edge was often only half the measured."}, "notes": ["The remaining notes are on the crystal's structure and ground state.", "The gap in r²SCAN is typically 20 to 30% too narrow, by our tests."], "caution": "The crystal's structure or ground state is in some doubt; see the notes after the results.", "structure": {"cell": {"a": 4.629, "b": 9.611, "c": 2.996}, "sites": [["Al", "4g", -0.0846, 0.1692, 0], ["O", "2a", 0, 0, 0], ["O", "4g", 0.2332, 0.2773, 0]], "relaxed_in": "r²SCAN", "starting_structure": "a calculated one from the Materials Project"}, "values": {"refractive_index_at_long_wavelengths": 1.53, "electronic_permittivity": 2.34, "refractive_index_at_589_nm": 1.54, "refractive_index_at_589_nm_by_polarisation": {"along a": 1.53, "along b": 1.54, "along c": 1.56}, "birefringence_at_long_wavelengths": 0.024, "birefringence_at_589_nm": 0.025, "abbe_number": 64, "onset_of_direct_absorption_at_1_per_μm_eV": 5.39, "onset_above_band_gap_eV": 0.18, "onset_of_direct_absorption_at_10_per_μm_eV": 7.75, "direct_absorption_at_589_nm_per_μm": 0, "efficiency_of_an_ideal_solar_cell_0.5_μm_thick_by_direct_absorption_percent": 0.0}, "measured": ["Measured on Al2O3 (R-3c): electronic permittivity 3.1 (single crystal, 300 K).", "Measured on Al2O3 (sapphire, R-3c): electronic permittivity 3.071 (single crystal, extrapolated from visible refractive index, refractive index dispersion).", "Measured on Al2O3 (phase not stated): refractive index 1.76 (mean index).", "Measured on Al2O3 (corundum, R-3c): refractive index 1.77 (at 589 nm, in the basal plane).", "Measured on Al2O3 (corundum, R-3c): refractive index 1.763 (single crystal, at 589 nm, along c, natural blue sapphire, Jiangsu).", "Measured on Al2O3 (sapphire, R-3c): refractive index 1.76 (visible).", "Measured on Al2O3 (sapphire, R-3c): refractive index 1.76 (single crystal, at 1000 nm, in the basal plane).", "Measured on Al2O3 (phase not stated): refractive index 1.76 (along c, within 550-650 nm).", "Measured on Al2O3 (hexagonal-rhombohedral, R-3c): refractive index 1.76 (ceramic, along c).", "Measured on Al2O3 (sapphire, R-3c): size of the birefringence 0.0079 (single crystal, at 900 nm).", "Measured on Al2O3 (corundum, R-3c): size of the birefringence 0.008 (single crystal, visible).", "Measured on Al2O3 (phase not stated): size of the birefringence 0.008."], "ground_state": {"method": "r²SCAN", "program": "dft", "energy_above_hull_meV_per_atom": 134, "magnetic_order": "none"}, "notes_on_the_results": {"notes": ["Every transition is moved up by 1.09 eV, which makes the least direct gap 5.22 eV, as in HSE06. That is also its band gap.", "The transition across r²SCAN's least direct gap, at Γ, is forbidden or nearly so: its Kane energy 2|p|²/m is under 0.01 eV. The first transition at that point whose mean Kane energy is 1 eV or more lies 2.08 eV higher.", "Some polarisation reaches 1 per μm at 5.29 eV, and at 6.57 eV all of them do, a spread of 1.27 eV. By axis, it is first reached at 6.11 eV along a, 6.57 eV along b and 5.29 eV along c.", "Up to 12 eV, the mean ε₂, smoothed by 0.1 eV, has a peak of 2.3 at 10.5 eV.", "The onsets share the error of HSE06's gap. In our tests on crystals other than halides to which it gave 4 to 6 eV, HSE06 missed 14 measured band gaps by 0.4 eV on average, nearly always too narrow, and 28 edges of absorption by as much, either way.", "The remaining notes are on the crystal's structure and ground state.", "The crystal's relaxation moved far from the starting structure.", "The crystal lies 134 meV per atom above another structure of this formula, a measured one (COD 2300448) in space group R-3c."]}, "run_times": {"this_property": ["HSE06 single point with band energies (10 atoms, 40 k-points, bands at 2 k-points): 5 s on 16 vCPUs (AMD EPYC).", "r²SCAN single point with independent-particle optics (10 atoms, 150 k-points, 54 bands, k·p interpolation between the k-points): 13 s on 4 vCPUs (AMD EPYC).", "r²SCAN single point with independent-particle optics (10 atoms, 150 k-points, 1 k-point for the optics, 18 empty bands): 4 s on 4 vCPUs (AMD EPYC).", "Together these used 2.5 vCPU-minutes."]}}